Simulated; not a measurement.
{"formula": "FeRh4Ga3", "space_group": "P4/mmm", "property": "magnetocrystalline anisotropy and orbital moments", "method": {"name": "r²SCAN with spin–orbit coupling, in the projected form, by second variation, summed by tetrahedra", "program": "dft", "known_error": "On 20 ferromagnetic metals in our tests, given their measured structures and orders, it had the measured easy direction for 16 and the anisotropy constant within a factor of two for 10, but another order can reverse its sign. r²SCAN has no unique form for spins that can tilt. On 60 random magnets with small cells, in the DFT code but with smearing, older PAW data and coarser k-meshes, the spin–orbit part in its multicollinear form, which we trust less, differed from the projected form's by a median of 21%, and had the other sign for 6. In the projected form, second variation came within 10% of self-consistent runs for 56 of the 58 of those that had both."}, "notes": ["The anisotropy is for 0 K, and includes the dipolar energy. We haven't tested the orbital moments against measurements.", "The remaining notes are on the crystal's structure and ground state.", "r²SCAN can give a metal moments that are too large, or that the real one lacks, and can choose the wrong order."], "caution": "Some of these results are doubtful; see the notes after them.", "values": {"anisotropy_constant_MJ_per_m3": -0.25, "anisotropy_energy_meV_per_magnetic_atom": -0.17, "easy_plane_at_right_angles_to": "c", "direction_is_clear_of_the_k_point_error": true, "orbital_moments_μB": {"spins along c": {"Fe": 0.066, "Rh": 0.014}, "spins along a": {"Fe": 0.046, "Rh": 0.015}}}, "structure": {"cell": {"a": 4.24, "c": 5.987}, "sites": [["Fe", "1a", 0, 0, 0], ["Rh", "4i", 0, 0.5, 0.2509], ["Ga", "1b", 0, 0, 0.5], ["Ga", "1c", 0.5, 0.5, 0], ["Ga", "1d", 0.5, 0.5, 0.5]], "relaxed_in": "r²SCAN", "starting_structure": "a calculated one from the Alexandria database"}, "ground_state": {"method": "r²SCAN", "program": "dft", "energy_above_hull_meV_per_atom": 0, "magnetic_order": "antiferromagnetic"}, "notes_on_the_results": {"notes": ["In the calculated order, spins are parallel out to 4.24 Å, and opposed in 1/3 of the Fe–Fe pairs at 5.99 Å and in all at 7.34 Å. The real crystal's pattern can be another.", "Spin–orbit coupling is added to the collinear state by second variation. In r²SCAN the spin moments within atomic spheres are Fe ±3.39, Rh ±0.30 μB.", "The spins lie in the plane at right angles to c. Along c they cost 0.168 meV per magnetic atom more, so K = −0.250 MJ/m³, to within about 0.044 from the k-points and how they are summed.", "In meV per magnetic atom, the energy along a less that along c is made of −0.129 from spin–orbit coupling in second variation with smearing, +0.038 from removing the smearing and −0.077 from the dipolar fields between the atoms (without a sample's shape). Half the change in each element's spin–orbit energy is Fe +0.358, Rh −0.504, Ga +0.031. That splits what two elements cause together equally between them, and would add up to the first part if second order were exact.", "Orbital moments are means over a site's atoms, projected on orthogonalised (Löwdin) atomic orbitals, in second variation, and positive where parallel to the atom's spin.", "The elements' parts nearly cancel, so second variation may be far off a self-consistent result.", "The dipolar part is summed over the spin density of the run without spin–orbit coupling. It leaves out each atom's field on itself, taking an atom to be all the points that lie nearest to it.", "In its projected form, r²SCAN sees the spin density only along the direction that is being tested, so a tilt of the spins away from that direction has no exchange field.", "The finest k-mesh has 1,600 points. The directions' energies are summed on it by tetrahedra, which have no smearing but converge more slowly with the k-mesh. The density, the spin and orbital moments and the elements' shares have a Gaussian smearing of 0.1 eV. The PAW data and the cutoff, of 561 eV, are the defaults of the DFT code."]}, "run_times": {"this_property": ["r²SCAN single point (16 atoms, 200 k-points, spin-polarised): 16 s on 8 vCPUs (Intel Xeon).", "NumPy and SciPy, dipolar sum over the spin density: 5 s on 8 vCPUs (Intel Xeon).", "r²SCAN single point with force-theorem magnetic anisotropy, continued from the converged state (16 atoms, 200 k-points, 1,600-point k-mesh for the non-self-consistent bands, spin-polarised): 4.0 min on 8 vCPUs (Intel Xeon).", "Together these used 35 vCPU-minutes."]}}